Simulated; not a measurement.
{"formula": "Cs3Rb2NpS6", "space_group": "C2/m", "property": "phonon spectrum", "method": {"name": "harmonic phonons by finite displacements in r²SCAN+rVV10", "program": "Our DFT code for the forces and phonopy 4.13 for the interpolation, with our own scripts for the force constants and sums", "known_error": "In our tests of r²SCAN, 11 of 136 crystals with a measured structure had an imaginary mode, and in 7 crystals whose lowest mode was at 20i to 73i cm⁻¹, VASP's lay within 9 cm⁻¹ of it."}, "notes": ["The LO–TO splitting is from Born charges and ε∞ found by perturbation theory in our DFT code with r²SCAN.", "The zone's boundary is listed only where a wave doubles the cell.", "A negative frequency is an imaginary one.", "Wavevectors q are in the reciprocal axes of the conventional cell. After ≡ comes the shortest equivalent one.", "The vibrations are calculated without spin–orbit coupling, which can shift them with such heavy atoms.", "We haven't tested the vibrations of any compound of Np, Pu, Am or Cm against measurement.", "The remaining notes are on the crystal's structure and ground state.", "With spin–orbit coupling a gap in r²SCAN+rVV10 is usually too narrow, so it needn't be nearer the real one than the gap without."], "caution": "Some of these results are doubtful; see the notes after them.", "structure": {"cell": {"a": 7.962, "b": 13.475, "c": 7.959, "beta": 108.64}, "sites": [["Cs", "2a", 0, 0, 0], ["Cs", "4g", 0, 0.3161, 0], ["Rb", "4h", 0, 0.1629, 0.5], ["Np", "2d", 0, 0.5, 0.5], ["S", "4i", 0.3121, 0, 0.7009], ["S", "8j", 0.1937, 0.3684, 0.6893]], "relaxed_in": "r²SCAN+rVV10", "starting_structure": "a calculated one from the Alexandria database"}, "values": {"has_imaginary_modes": null, "highest_frequency_cm-1": 339, "optical_frequencies_at_gamma_cm-1": [2, 42, 48, 56, 57, 58, 60, 67, 75, 76, 88, 90, 96, 98, 104, 135, 138, 145, 149, 154, 158, 186, 187, 188, 189, 192, 194, 244, 248, 283, 286, 287, 337], "frequencies_at_zone_boundary_cm-1": {"q = (1, 0, 0) ≡ (0, 1, 0)": [-3, 26, 33, 38, 43, 45, 48, 50, 61, 66, 71, 74, 76, 84, 86, 89, 97, 107, 135, 139, 142, 154, 157, 157, 185, 187, 187, 190, 191, 197, 248, 256, 283, 288, 318, 337], "q = (1/2, 1/2, 0)": [7, 32, 34, 38, 41, 47, 58, 60, 63, 66, 70, 73, 75, 82, 83, 90, 94, 101, 136, 138, 145, 152, 155, 162, 186, 187, 188, 189, 190, 193, 247, 258, 287, 291, 315, 336], "q = (1, 0, 1/2) ≡ (0, 1, 1/2)": [7, 34, 38, 41, 46, 47, 51, 54, 67, 70, 70, 71, 73, 81, 82, 85, 95, 103, 137, 138, 145, 154, 157, 158, 187, 187, 188, 190, 191, 191, 248, 266, 291, 300, 302, 336], "q = (0, 0, 1/2)": [9, 30, 38, 38, 40, 47, 50, 52, 59, 65, 66, 69, 80, 89, 90, 92, 99, 101, 136, 137, 147, 150, 151, 159, 187, 188, 189, 190, 191, 198, 244, 248, 284, 286, 328, 336], "q = (1/2, 1/2, 1/2)": [9, 32, 36, 37, 42, 49, 50, 54, 60, 63, 69, 69, 77, 78, 85, 95, 96, 105, 134, 138, 143, 152, 155, 162, 187, 188, 188, 188, 191, 194, 256, 261, 285, 295, 307, 337]}, "dispersion_cm-1": {"(ζ, 0, 0)": {"ζ = 0": [0, 0, 0, 13, 42, 50, 56, 57, 58, 60, 67, 75, 77, 88, 90, 96, 98, 118, 135, 138, 145, 150, 153, 158, 187, 187, 188, 191, 192, 194, 244, 248, 285, 286, 324, 337], "ζ = 1/2*": [8, 35, 36, 37, 42, 44, 55, 60, 64, 65, 71, 73, 76, 79, 83, 91, 97, 100, 136, 138, 145, 153, 155, 162, 187, 187, 187, 188, 190, 194, 248, 253, 287, 297, 313, 337], "ζ = 1": [-3, 26, 33, 38, 43, 45, 48, 50, 61, 66, 71, 74, 76, 84, 86, 89, 97, 107, 135, 139, 142, 154, 157, 157, 185, 187, 187, 190, 191, 197, 248, 256, 283, 288, 318, 337]}, "(0, ζ, 0)": {"ζ = 0": [0, 0, 0, 2, 42, 48, 56, 57, 58, 64, 67, 75, 76, 88, 90, 96, 104, 112, 135, 138, 145, 149, 154, 158, 186, 187, 189, 190, 192, 194, 244, 248, 283, 287, 324, 337], "ζ = 1/2*": [-3, 16, 23, 33, 39, 47, 50, 56, 60, 64, 71, 74, 76, 82, 86, 97, 105, 106, 135, 139, 142, 152, 156, 158, 185, 187, 188, 190, 192, 195, 248, 250, 284, 287, 322, 337], "ζ = 5/6*": [-3, 25, 33, 37, 44, 45, 47, 51, 60, 66, 71, 75, 76, 81, 85, 94, 97, 107, 135, 139, 142, 154, 157, 157, 185, 187, 187, 190, 191, 197, 248, 255, 283, 288, 319, 337], "ζ = 1": [-3, 26, 33, 38, 43, 45, 48, 50, 61, 66, 71, 74, 76, 84, 86, 89, 97, 107, 135, 139, 142, 154, 157, 157, 185, 187, 187, 190, 191, 197, 248, 256, 283, 288, 318, 337]}, "(0, 0, ζ)": {"ζ = 0": [0, 0, 0, 9, 42, 50, 56, 57, 58, 60, 67, 75, 76, 88, 90, 98, 102, 115, 135, 138, 145, 150, 153, 158, 187, 188, 188, 191, 192, 194, 244, 248, 283, 286, 327, 337], "ζ = 1/4*": [8, 17, 22, 32, 44, 49, 50, 57, 59, 59, 67, 73, 77, 87, 90, 99, 101, 107, 136, 137, 146, 150, 152, 158, 187, 188, 189, 190, 191, 196, 244, 248, 284, 286, 328, 336], "ζ = 1/2": [9, 30, 38, 38, 40, 47, 50, 52, 59, 65, 66, 69, 80, 89, 90, 92, 99, 101, 136, 137, 147, 150, 151, 159, 187, 188, 189, 190, 191, 198, 244, 248, 284, 286, 328, 336]}}, "density_of_states": {"bin_width_cm-1": 20, "percent_of_modes": [3, 7, 13, 14, 9, 3, 6, 10, 1, 17, 0, 0, 5, 0, 5, 2, 3], "percent_imaginary": "<0.1"}, "mean_frequency_cm-1": null, "zero_point_energy_meV_per_atom": null, "vibrational_entropy_J_per_K_mol_atoms": null, "isochoric_heat_capacity_J_per_K_mol_atoms": null}, "ground_state": {"method": "r²SCAN+rVV10", "program": "our DFT code", "energy_above_hull_meV_per_atom": 123, "magnetic_order": "none"}, "notes_on_the_results": {"notes": ["The force constants are from frozen waves at 6 distinct wavevectors, on a superlattice that is at least 15 Å across. One more wave was calculated, where the interpolation was imaginary.", "It isn't settled whether any mode is imaginary. The lowest calculated mode is 3i cm⁻¹ at the zone-boundary point q = (1, 0, 0) ≡ (0, 1, 0). That mode's stiffness is within the calculation's noise of zero. It has 98% of its kinetic energy on Cs. Cs moves furthest.", "The optical frequencies at Γ are without the shift of the longitudinal modes, which takes none above the highest.", "The sums over the modes don't count as values, since they need every mode to be real, which is in doubt. With every imaginary mode taken as a real one of the same size, the sums over the zone give a mean frequency of 135 cm⁻¹, a zero-point energy of 25.1 meV per atom, and at 298 K an entropy of 42.9 and a heat capacity of 23.8 J/(K·mol of atoms). The lowest gap in the spectrum runs from 118 to 134 cm⁻¹.", "The dispersion's lines are in the reciprocal axes of the conventional cell, and run from Γ up to the wave that doubles the primitive cell. A point with * is interpolated, which is least sure for the lowest branches, and can make a real mode imaginary. At ζ = 0 the longitudinal modes have their shift for that direction. Here the interpolation may well make the lowest modes too soft.", "The remaining notes are on the crystal's structure and ground state.", "At its size, the gap in r²SCAN+rVV10 is typically 20 to 40% too narrow, by our tests, and can be under half the real one."]}, "run_times": {"this_property": ["Our DFT code, r²SCAN+rVV10 single point, 122 runs: from 74 s (12 atoms, 192 k-points) to 50 min (36 atoms, 60 k-points) on 16 vCPUs (Intel Xeon), summing to 19 h.", "Our DFT code, r²SCAN DFPT permittivity and Born charges with their ground state (12 atoms, 96 k-points, 384-point k-mesh for the field's response in a reduced basis, 960-point k-mesh for the sum of the electric susceptibility): 6.5 min on 16 vCPUs (Intel Xeon).", "phonopy, phonon spectrum and thermal properties from given force constants (12 atoms): 3 s on 4 vCPUs (AMD EPYC).", "phonopy, phonon density of states from given force constants (12 atoms): 3 s on 4 vCPUs (AMD EPYC).", "phonopy, phonon dispersion from given force constants (12 atoms): 2 s on 4 vCPUs (AMD EPYC).", "Together these used 313 vCPU-hours."]}}